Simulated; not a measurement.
{"formula": "Nb2Mn4Al3C3", "space_group": "C2/c", "property": "Bader charges", "method": {"name": "r²SCAN, with Bader's analysis of the density", "program": "our DFT code", "known_error": "In our tests on over 100 crystals, our DFT code's and VASP's mean charges of an element differed by 0.01 e in the median, and by about 0.3 e at most, in perchlorates, where our DFT code's match a calculation with all the electrons."}, "notes": ["Sites are numbered by element in the order of the structure's list, and are given only where an element's atoms differ by 0.05 e or more.", "A Bader charge is not an oxidation state: in a salt it's usually smaller, and in an alloy it also counts how the atoms share the space.", "Our own script averages the atoms' charges, and gives any maximum of the density on a bond between two like atoms of a non-metal or metalloid to those atoms.", "Electrons between the atoms, as in an electride, count as an atom's unless the density has a maximum there.", "The remaining notes are on the crystal's structure and ground state.", "A non-collinear magnetic order, of which none was calculated, may be lower.", "r²SCAN can give a metal moments that are too large, or that the real one lacks, and can choose the wrong order."], "values": {"mean_charges_e": {"Nb": 1.31, "Mn": 0.15, "Al": 0.45, "C": -1.53}, "charges_of_unlike_sites_e": {"Al1": 0.41, "Al2": 0.47}, "mean_basin_volumes_Å3": {"Nb": 14.2, "Mn": 12.1, "Al": 12.5, "C": 9.9}}, "structure": {"cell": {"a": 8.935, "b": 5.15, "c": 12.868, "beta": 103.29}, "sites": [["Nb", "8f", 0.0462, 0.0875, 0.8905], ["Mn", "8f", 0.11, 0.4105, 0.0787], ["Mn", "8f", 0.2243, 0.4127, 0.4207], ["Al", "4e", 0, 0.4332, 0.25], ["Al", "8f", 0.2402, 0.1529, 0.2496], ["C", "4c", 0.25, 0.25, 0], ["C", "8f", 0.0829, 0.2493, 0.5002]], "relaxed_in": "r²SCAN", "starting_structure": "a calculated one from the Open Quantum Materials Database"}, "ground_state": {"method": "r²SCAN", "program": "our DFT code", "energy_above_hull_meV_per_atom": 52, "magnetic_order": "antiferromagnetic"}, "run_times": {"this_property": ["Our DFT code, r²SCAN single point with Bader charges (48 atoms, 192 k-points, spin-polarised): 6.0 min on 16 vCPUs (AMD EPYC)."]}}